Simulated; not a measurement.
{"material": "amorphous SiO₂/largely crystalline HfO₂ with an oxide layer of La, at 10.9×10¹⁴ cations/cm²", "family": "thinner and thicker dipole layers between amorphous silica and largely crystalline hafnia", "design": {"dopant": "La", "codopant": null, "share": 50, "cations": 12}, "added_cations_1e14_per_cm2": {"La": 10.88}, "method": "Learned potentials made this structure. NEP89 quenched the two films, and PET-MAD relaxed them, and then, with every mass set to 25 u, melted the middle of the stack at 5000 K, held it at 3200 K for 4.5 ps, cooled it to 1400 K in 9 ps and then to 100 K, and relaxed it. r²SCAN at 500 eV (PAW, Γ point, dipole correction) then relaxed it for up to 12 steps, towards 0.12 eV/Å. Atoms tagged 0 stayed where the potentials put them, and those tagged 2 moved as one body. The undoped stacks' and crystalline oxides' values were calculated beforehand in the DFT code, with the same PAW files. A threshold shift is the vacuum step of a blank, which is the same stack with a layer of HfO₂, less this stack's. The blank's layer has as many cations as this one. What HSE06 adds to the blank is taken from a blank with eight. No cell was tested for whether bonds still join the silica to the hafnia.", "check_against_measurements": "At this dose the method failed its check. With La, Al and Y, mean shifts from the blank were 0.37 V off, where predicting no shift gives 0.29, though the three came out in the measured order. From the stack with no layer, which wasn't the check's zero, they were 0.20 V off. The measured values were interpolated or scaled from other doses, and the other elements and quantities are unchecked at this one. Measured with La alone, in other stacks: −55 mV for each 10¹⁴/cm² (Suarez-Segovia et al., IEEE Electron Device Letters), and −0.35 V from a cap of unknown dose (Sato et al., VLSI Symposium 2008).", "limits": "There is no silicon channel, gate metal or fixed charge, and the layer was put at the interface by hand. The potentials have no explicit long-range electrostatics. PET-MAD's energies favour large dipoles more than r²SCAN's do, so it probably exaggerates differences between layers. The slab's free faces can set its gap. The melt's height is fixed by an assumed volume for each oxide, which the added thickness mostly repeats.", "note": "This is one small glass. Its step scatters from glass to glass by 0.6 to 1.2 V, depending on the layer, so only the mean of many is a prediction. A state's shares are as the DFT code divides it among the atoms, and another division would give other shares.", "zero_of_the_shifts": "The blank only adds HfO₂ to HfO₂, which should shift nothing, yet its vacuum step lies 0.41 ± 0.05 V from that of the stack with no layer, for an unknown cause. So the zero of these shifts is unsure by about that much, and those from the blank were mostly more negative than the measured ones.", "threshold_shift_of_all_cells_V": {"mean": -0.911, "standard_error": 0.063, "cells": 128, "mean_from_the_stack_with_no_layer": -0.501}, "r2SCAN": {"vacuum_step_hafnia_less_silica_eV": -1.208, "slab_gap_eV": 4.15, "highest_filled_state_shares": {"O": 0.93, "Si": 0.0, "Hf": 0.03, "La": 0.04}, "lowest_empty_state_shares": {"O": 0.35, "Si": 0.0, "Hf": 0.65, "La": 0.0}, "threshold_shift_V": -0.862, "largest_force_left_eV_per_angstrom": 0.178, "dopants": {"La": {"effective_coordination_number": 5.2, "oxygen_bond_angstrom": 2.427, "share_of_its_oxygens_on_Si": 0.42, "share_of_its_oxygens_on_Hf": 0.56}}, "Si_O_Si_bridges": 41, "oxygens_on_one_Si": 14, "O_O_bonds": 0}, "structure_from_the_learned_potentials": {"cell_angstrom": [10.5, 10.5, 31.0], "elements": "O O O Si O O Si Si O O O O O O Si O O Si Si O O O Si O O Si Si Si Si O O O Si Si O O O O O O O O O Si O Si O O O O O O Si Si Si O Si O Si O Si O O Si O Si Si O O O O O O O Hf Hf O O O Hf O O O Hf O Hf Hf O O O O Hf O Hf O O Hf O Hf O Hf O O Hf O Hf O O O O O O Hf O O O O Hf Hf Hf O O O O O Hf O Hf O O O Hf Hf Hf O O Hf O Hf O O O O O O La O O O O O La La O La O O O La O O La O La O O La La O La La O O La", "tags": "010101000100110001111001111100000010100001110011001100111000000011110011212111122111122221111111211112222122122221112211222111121211211221221121111111111111111111111111111111", "positions_angstrom": [[1.491, 1.993, 8.76], [8.425, 10.139, 14.716], [9.067, 2.102, 5.254], [6.216, 7.644, 11.13], [9.126, 8.83, 7.411], [1.273, 6.99, 14.317], [10.117, 4.784, 8.135], [3.852, 3.66, 6.423], [1.049, 8.034, 7.478], [7.68, 7.217, 10.547], [8.272, 7.332, 5.411], [5.706, 0.946, 7.981], [7.282, 2.179, 9.728], [0.383, 10.102, 9.003], [5.2, 6.271, 7.037], [8.322, 10.027, 5.216], [3.523, 3.583, 7.983], [0.616, 1.019, 9.754], [2.777, 6.653, 13.807], [3.53, 6.225, 15.171], [9.074, 9.142, 11.616], [2.605, 4.09, 5.51], [10.39, 8.672, 8.414], [1.505, 0.926, 11.12], [9.827, 6.616, 12.11], [8.38, 2.192, 10.978], [7.681, 9.944, 11.332], [8.907, 1.026, 15.465], [1.323, 4.971, 5.885], [8.034, 4.657, 5.608], [4.728, 7.453, 6.031], [4.507, 6.543, 8.485], [7.152, 0.854, 8.732], [3.943, 8.838, 6.327], [2.99, 7.817, 10.326], [4.949, 4.838, 6.333], [10.182, 4.771, 9.703], [9.481, 3.463, 7.431], [6.614, 1.457, 5.535], [8.233, 0.871, 7.513], [0.058, 4.29, 5.145], [7.455, 10.104, 9.721], [2.194, 3.967, 17.768], [4.103, 7.966, 9.134], [1.112, 4.947, 7.513], [1.286, 8.006, 5.866], [3.509, 1.899, 12.762], [2.561, 4.079, 10.318], [4.82, 10.1, 5.9], [6.773, 6.34, 7.298], [9.703, 1.586, 10.25], [10.131, 7.689, 9.687], [9.26, 3.594, 5.814], [5.319, 1.043, 6.39], [2.78, 2.907, 9.245], [3.675, 10.083, 11.57], [3.088, 1.107, 11.438], [9.29, 6.03, 7.496], [9.034, 8.709, 5.787], [0.013, 8.662, 5.137], [8.076, 6.075, 6.414], [2.578, 8.879, 5.477], [1.52, 6.485, 5.388], [8.101, 0.973, 5.89], [6.536, 9.025, 12.044], [2.855, 8.695, 11.785], [9.168, 7.581, 11.032], [1.295, 8.71, 11.981], [3.565, 8.89, 7.906], [4.25, 2.17, 5.994], [5.429, 8.396, 9.902], [7.724, 0.94, 11.954], [6.878, 5.462, 25.156], [9.456, 0.478, 16.91], [4.166, 5.699, 25.256], [4.861, 9.232, 21.416], [2.977, 2.778, 19.881], [1.058, 0.37, 21.545], [4.574, 1.238, 15.903], [4.283, 1.797, 25.296], [8.19, 0.348, 25.298], [5.407, 2.52, 18.997], [0.349, 2.003, 23.182], [8.939, 5.745, 21.515], [6.404, 10.435, 21.723], [6.948, 7.39, 24.47], [1.384, 3.655, 23.687], [5.244, 7.412, 25.689], [10.464, 3.58, 25.275], [4.669, 7.248, 21.107], [7.631, 3.386, 17.988], [6.117, 2.092, 17.061], [10.087, 8.2, 16.309], [9.834, 1.93, 21.296], [0.471, 2.108, 19.595], [2.614, 5.608, 19.806], [9.54, 9.17, 25.091], [2.166, 4.103, 21.901], [3.622, 5.544, 21.588], [5.967, 8.698, 19.483], [8.658, 5.098, 17.824], [8.007, 8.148, 25.863], [8.293, 6.272, 23.325], [9.156, 5.199, 24.85], [5.673, 2.046, 23.863], [6.975, 3.245, 20.026], [2.697, 2.206, 24.214], [4.876, 5.486, 23.441], [3.431, 9.737, 23.043], [2.312, 5.112, 24.693], [2.961, 0.089, 25.455], [8.465, 9.103, 23.381], [6.368, 3.968, 23.708], [10.486, 5.301, 18.617], [2.306, 6.937, 22.234], [10.018, 3.925, 21.068], [10.239, 6.859, 25.336], [4.156, 9.026, 24.925], [6.154, 6.67, 19.627], [0.636, 9.634, 17.266], [4.613, 3.747, 25.77], [5.474, 0.107, 25.416], [8.001, 3.386, 24.754], [4.777, 6.095, 18.138], [3.455, 9.894, 20.129], [2.17, 1.0, 19.848], [7.27, 3.941, 22.011], [9.367, 1.891, 24.632], [5.19, 4.751, 20.383], [0.188, 0.442, 25.243], [7.825, 5.13, 19.816], [4.085, 4.163, 18.572], [6.81, 0.206, 23.79], [1.233, 4.05, 19.743], [7.485, 7.232, 21.097], [2.859, 7.44, 25.151], [1.67, 0.31, 23.722], [7.432, 6.696, 17.833], [1.276, 6.917, 23.944], [5.781, 8.861, 23.522], [10.113, 7.258, 21.165], [0.007, 5.257, 23.272], [0.818, 8.886, 24.059], [8.486, 1.32, 22.89], [10.033, 1.912, 14.713], [4.352, 9.526, 17.585], [8.608, 3.4, 11.951], [6.386, 0.22, 17.655], [7.501, 1.921, 15.531], [2.168, 0.561, 17.904], [8.182, 1.692, 20.267], [8.459, 9.231, 20.91], [2.043, 2.067, 15.743], [2.74, 5.492, 12.671], [7.806, 9.004, 16.942], [5.713, 8.286, 16.209], [9.09, 5.204, 15.908], [1.2, 4.065, 15.054], [0.034, 8.98, 13.957], [5.744, 3.326, 13.535], [2.062, 8.198, 17.781], [1.268, 5.938, 10.784], [3.511, 7.957, 13.083], [9.695, 4.11, 13.962], [3.752, 1.869, 10.125], [1.338, 10.279, 15.411], [4.606, 4.237, 11.907], [5.635, 6.012, 15.961], [10.307, 9.334, 19.177], [5.709, 1.203, 13.827], [1.525, 7.929, 20.098], [5.519, 6.398, 11.799], [4.949, 3.827, 16.784], [1.318, 5.985, 16.5]]}, "structure_after_r2SCAN": {"cell_angstrom": [10.5, 10.5, 31.0], "elements": "O O O Si O O Si Si O O O O O O Si O O Si Si O O O Si O O Si Si Si Si O O O Si Si O O O O O O O O O Si O Si O O O O O O Si Si Si O Si O Si O Si O O Si O Si Si O O O O O O O Hf Hf O O O Hf O O O Hf O Hf Hf O O O O Hf O Hf O O Hf O Hf O Hf O O Hf O Hf O O O O O O Hf O O O O Hf Hf Hf O O O O O Hf O Hf O O O Hf Hf Hf O O Hf O Hf O O O O O O La O O O O O La La O La O O O La O O La O La O O La La O La La O O La", "tags": "010101000100110001111001111100000010100001110011001100111000000011110011212111122111122221111111211112222122122221112211222111121211211221221121111111111111111111111111111111", "positions_angstrom": [[1.491, 1.993, 8.76], [8.287, 10.051, 14.499], [9.067, 2.102, 5.254], [6.197, 7.73, 11.135], [9.126, 8.83, 7.411], [1.34, 6.895, 14.012], [10.117, 4.784, 8.135], [3.852, 3.66, 6.423], [1.049, 8.034, 7.478], [7.62, 7.346, 10.431], [8.272, 7.332, 5.411], [5.706, 0.946, 7.981], [7.218, 2.208, 9.678], [0.366, 10.109, 8.992], [5.2, 6.271, 7.037], [8.322, 10.027, 5.216], [3.523, 3.583, 7.983], [0.561, 1.04, 9.719], [2.902, 6.641, 13.652], [3.58, 6.247, 15.047], [9.078, 9.208, 11.528], [2.605, 4.09, 5.51], [10.39, 8.672, 8.414], [1.374, 0.983, 11.126], [9.66, 6.718, 12.115], [8.344, 2.258, 10.889], [7.692, 10.013, 11.311], [8.892, 0.921, 15.146], [1.323, 4.971, 5.885], [8.034, 4.657, 5.608], [4.728, 7.453, 6.031], [4.507, 6.543, 8.485], [7.152, 0.854, 8.732], [3.943, 8.838, 6.327], [2.918, 7.765, 10.274], [4.949, 4.838, 6.333], [10.184, 4.783, 9.701], [9.481, 3.463, 7.431], [6.614, 1.457, 5.535], [8.233, 0.871, 7.513], [0.058, 4.29, 5.145], [7.422, 10.11, 9.708], [2.245, 4.031, 17.454], [4.058, 7.95, 9.129], [1.112, 4.947, 7.513], [1.286, 8.006, 5.866], [3.228, 1.778, 12.923], [2.513, 4.174, 10.25], [4.82, 10.1, 5.9], [6.773, 6.34, 7.298], [9.636, 1.635, 10.124], [10.124, 7.674, 9.667], [9.26, 3.594, 5.814], [5.319, 1.043, 6.39], [2.732, 2.953, 9.248], [3.589, 10.126, 11.47], [2.943, 1.134, 11.489], [9.29, 6.03, 7.496], [9.034, 8.709, 5.787], [0.013, 8.662, 5.137], [8.076, 6.075, 6.414], [2.578, 8.879, 5.477], [1.52, 6.485, 5.388], [8.101, 0.973, 5.89], [6.533, 9.119, 12.037], [2.809, 8.711, 11.678], [9.104, 7.644, 10.954], [1.252, 8.729, 11.858], [3.565, 8.89, 7.906], [4.25, 2.17, 5.994], [5.331, 8.443, 9.949], [7.757, 1.012, 11.902], [6.83, 5.506, 24.887], [9.514, 0.459, 16.582], [4.117, 5.743, 24.987], [4.814, 9.288, 21.132], [2.926, 2.791, 19.56], [0.99, 0.43, 21.258], [4.673, 1.211, 15.706], [4.234, 1.84, 25.026], [8.141, 0.392, 25.029], [5.413, 2.536, 18.742], [0.299, 2.057, 22.912], [8.896, 5.787, 21.255], [6.344, 10.499, 21.47], [6.899, 7.434, 24.2], [1.335, 3.699, 23.418], [5.196, 7.456, 25.42], [10.415, 3.624, 25.006], [4.565, 7.299, 20.852], [7.708, 3.34, 17.816], [6.207, 2.152, 16.821], [10.132, 8.111, 16.106], [9.83, 1.983, 21.019], [0.416, 2.156, 19.285], [2.54, 5.649, 19.536], [9.492, 9.214, 24.822], [2.134, 4.11, 21.631], [3.559, 5.551, 21.318], [5.899, 8.767, 19.267], [8.534, 5.15, 17.603], [7.958, 8.192, 25.593], [8.244, 6.316, 23.056], [9.108, 5.243, 24.581], [5.625, 2.09, 23.593], [6.968, 3.225, 19.792], [2.648, 2.25, 23.945], [4.828, 5.53, 23.172], [3.366, 9.776, 22.771], [2.263, 5.156, 24.424], [2.912, 0.132, 25.186], [8.417, 9.147, 23.112], [6.319, 4.012, 23.439], [10.432, 5.261, 18.18], [2.236, 6.947, 21.975], [9.976, 3.984, 20.738], [10.191, 6.903, 25.066], [4.107, 9.07, 24.656], [6.079, 6.724, 19.432], [0.699, 9.618, 16.995], [4.565, 3.791, 25.501], [5.425, 0.151, 25.147], [7.952, 3.43, 24.485], [4.781, 6.108, 17.929], [3.388, 9.955, 19.865], [2.087, 1.033, 19.512], [7.247, 3.965, 21.757], [9.319, 1.935, 24.363], [5.124, 4.763, 20.164], [0.14, 0.486, 24.974], [7.749, 5.156, 19.557], [4.105, 4.175, 18.288], [6.761, 0.25, 23.521], [1.195, 4.082, 19.39], [7.429, 7.278, 20.878], [2.811, 7.484, 24.882], [1.621, 0.354, 23.453], [7.419, 6.839, 17.736], [1.227, 6.961, 23.675], [5.732, 8.904, 23.253], [10.068, 7.276, 20.826], [-0.055, 5.289, 22.987], [0.769, 8.93, 23.789], [8.451, 1.356, 22.63], [10.006, 1.71, 14.282], [4.377, 9.657, 17.329], [8.539, 3.543, 11.754], [6.492, 0.299, 17.445], [7.605, 1.979, 15.246], [2.139, 0.616, 17.566], [8.168, 1.669, 20.038], [8.429, 9.287, 20.681], [1.856, 2.038, 15.259], [2.969, 5.448, 12.561], [7.836, 9.038, 16.808], [5.756, 8.423, 15.985], [8.14, 5.221, 15.649], [0.705, 4.082, 14.99], [-0.044, 8.833, 13.789], [5.796, 3.075, 13.049], [2.114, 8.229, 17.538], [1.152, 5.89, 10.999], [3.535, 7.999, 12.946], [9.148, 3.915, 13.983], [3.67, 1.966, 10.244], [1.344, 10.208, 15.115], [4.752, 4.285, 11.609], [5.77, 6.107, 15.792], [10.387, 9.444, 18.906], [5.609, 1.004, 13.648], [1.556, 8.003, 19.866], [5.627, 6.454, 11.859], [5.067, 3.873, 16.537], [1.408, 6.028, 16.291]]}, "run_times": ["melt and quench of 2 cells with the learned potential PET-MAD, 64 runs (174 atoms): 2,395 to 6,739 s each on 4 vCPUs (AMD EPYC, Intel Xeon).", "r²SCAN relaxation, 128 runs (174 atoms): 139 to 1,175 s each on 16 vCPUs (AMD EPYC, Intel Xeon).", "HSE06 single point, 4 runs (174 atoms): 492 to 1,382 s each on 16 vCPUs (AMD EPYC, Intel Xeon)."]}